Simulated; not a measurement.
{"formula": "La2Ni2O5", "space_group": "C2/c", "property": "magnetic ordering temperature, exchange couplings and magnons", "method": {"name": "r²SCAN+U (U = 2.4 eV on Ni) fit to collinear orders' energies, with a classical Monte Carlo", "program": "The DFT code and UppASD 6.0.2", "known_error": "On oxides and fluorides with a U it was mostly too low, and came within a quarter of the measured ordering temperature for 7 of 9 in our first test but only 1 of 11 in a second, where it gave 0.1 to 2 times the measured one, and it was far too high for a ferromagnetic iodide."}, "notes": ["The couplings are from the energies of collinear orders, with the relaxed crystal held. 14 runs were made, in cells of up to 36 atoms. The k-meshes have 24 to 45 points.", "The magnons are from linear spin-wave theory without anisotropy.", "The Curie–Weiss temperature is much rougher than an ordering temperature, and can have the wrong sign where couplings compete.", "A coupling's neighbours are the number of such pairs that an atom of its first site has, on average.", "With the same couplings, quantum spins S would have mean-field and Curie–Weiss temperatures (S + 1)/S times as large as these classical ones.", "With a U the couplings and magnons may still be too strong. Classical spins order too low, which can hide that in the temperature.", "An element's sites are numbered as they come in the structure.", "The remaining notes are on the crystal's structure and ground state.", "In our tests on oxides of divalent Mn or Ni, the gap in r²SCAN with a U was mostly too narrow, by up to 1.8 eV.", "r²SCAN+U can choose the wrong magnetic order, or give one to a crystal that really has none."], "caution": "Some of these results are doubtful; see the notes after them.", "values": {"neel_temperature_K": 79, "mean_field_temperature_K": 130, "curie_weiss_temperature_K": -52, "model_keeps_the_order": true, "magnon_bandwidth_meV": 44, "fastest_magnon_speed_km_per_s": 13, "slowest_magnon_speed_km_per_s": 9.1, "mean_spins_with_what_they_induce_μB": {"Ni2": 2.0}, "chief_couplings": [{"pair": "Ni2–Ni2", "distance_Å": 3.75, "neighbours": 2, "spins": "opposed", "J_meV": -11.8}, {"pair": "Ni2–Ni2", "distance_Å": 5.54, "neighbours": 4, "spins": "parallel", "J_meV": 2.5}]}, "structure": {"cell": {"a": 7.843, "b": 7.814, "c": 7.506, "beta": 94.43}, "sites": [["La", "8f", 0.2484, 0.2382, 0.2493], ["Ni", "4a", 0, 0, 0], ["Ni", "4b", 0, 0.5, 0], ["O", "4e", 0, 0.5581, 0.25], ["O", "8f", 0.0314, 0.2327, 0.456], ["O", "8f", 0.2318, 0.0361, 0.9754]], "relaxed_in": "r²SCAN+U (U = 2.4 eV on Ni)", "starting_structure": "a calculated one from the Materials Project"}, "ground_state": {"method": "r²SCAN+U", "program": "dft", "energy_above_hull_meV_per_atom": 92, "magnetic_order": "antiferromagnetic"}, "notes_on_the_results": {"notes": ["They are fitted to E = −Σ J e·e over pairs of unit vectors, so a positive J favours parallel spins. There are 5 couplings, out to 7.5 Å, which take in those of longer bonds. Of the couplings, 2 are too small to tell from none, and taken as none. The fit has no separate term for one bond within that reach. The fit misses the energies by 1.1 meV per spin, where those energies span 34 meV per spin. So large a misfit could hide weak couplings that matter, so the results are rough.", "All of one atom's couplings add up to: Ni2 +33.7 meV. In such a sum each counts as positive where it favours this order. In the model, parallel spins lie 24 meV per spin above this order, with the structure held.", "In the model this order is stable against every small turn, so no spiral, canting or other order lies lower.", "The remaining notes are on the crystal's structure and ground state.", "Another structure of this formula, one from the Materials Project in space group Ima2, lies 15 meV per atom below the crystal."]}, "run_times": {"this_property": ["r²SCAN+U single point, 13 runs (spin-polarised): from 20 s (18 atoms, 45 k-points) to 2.2 min (36 atoms, 3×3×3 k-mesh) on 16 vCPUs, summing to 12 min.", "r²SCAN+U single point (18 atoms, 45 k-points, spin-polarised): 48 s on 4 vCPUs (AMD EPYC).", "UppASD, classical Heisenberg Monte Carlo temperature scan with the model's ground state and spin waves (2 spins and 6 couplings per cell, supercells of some thousands of spins): 15 s on 16 vCPUs (Intel Xeon).", "Together these used 3.3 vCPU-hours."]}}